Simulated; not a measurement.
{"series": "A molecule breaks one of a surface atom's bonds (the proton's relay: none; the surface: β-Si₃N₄(0001) with 6.0 NH₂ and 6.0 NH per nm²; the site: 1; the bond: to *N (a back bond); the atom's end groups: Cl; the atom's bonds to the solid: 3)", "what_changes": "the etchant", "about": "These values are gathered from the members' own records, and the series may have further members that aren't given here. A pair of members is compared in the methods that have both. The methods disagree on it if two put it in opposite orders, each by more than any stated margin, and it's otherwise too close to tell if one is within that margin. Signs are counted likewise. A percentage is null where the mean size is within the margin. Agreement between methods doesn't show that they're right.", "quantities": [{"quantity": "the adsorption energy, in eV", "methods_and_checks": ["Plane-wave PAW DFT on slabs in VASP 6.6.1, with no zero-point terms. A learned potential proposed the structures, r²SCAN+rVV10 converged them, and any other method is a single point on those. Where 17 saddles from the same search were set against experiments, mostly for small molecules on silicon and metals, r²SCAN+rVV10's energy from the gas was off by 0.38 eV on average (70% of their mean size), and too low in 16. Against seven measured activation energies of eliminations from silanes, halodisilanes and germanes in the gas, r²SCAN+rVV10 with zero-point terms was off by 0.18 eV on average (8%), and missed our mark on the changes between like reactions (0.28 eV off, or about 100% of their mean size). On those molecules ωB97M-V (7%) and CCSD(T) (5%) met our marks. The highest step of one atom's removal didn't predict the measured activation energies of eight whole etches of Si and SiO₂, and missed our mark. Three of those, all by halogens or their atoms, had a stage for which no path to a stable product was found, and the other five were off by 0.8 eV on average (about 80%). These checks, and any counts of repeated searches, are from calculations in our DFT code, another code. The quickest 26 of 28 steps that were searched afresh in both codes had the same sort of outcome, though in one a search found only a part of the path. Their r²SCAN+rVV10 barriers and other energies differed by a mean 0.018 eV (under 2%), and by at most 0.05 eV but for two reaction energies (0.13 and 0.28 eV), whose searches probably found different products. The other 2 weren't compared. RPBE has no dispersion term, so can put a state that dispersion binds, as it does a large adsorbed molecule, far too high. The methods' agreement is therefore also counted without it. A value “on a cluster” is a hybrid's on the slab, corrected to the named method on a cluster that is cut from it, and so isn't independent of that hybrid's."], "members": [{"member": "Cl₂", "note": "Its own record lists a doubt.", "r²SCAN+rVV10": -0.75, "HSE06-D3(BJ)": -0.56, "rev-vdW-DF2": -0.76, "RPBE": -0.12, "ωB97M-V on a cluster": -0.49}, {"member": "HCl", "note": "Its own record lists a doubt. In its adsorbed complex a proton is shared or has passed to a base.", "r²SCAN+rVV10": -1.11, "HSE06-D3(BJ)": -1.15, "rev-vdW-DF2": -1.04, "RPBE": -0.61, "ωB97M-V on a cluster": -1.02}, {"member": "HF", "note": "Its own record lists a doubt. Its path starts with one bond already parted, for which no saddle was located.", "r²SCAN+rVV10": -0.82, "CCSD(T) on a cluster": -0.75, "HSE06-D3(BJ)": -0.76, "rev-vdW-DF2": -0.77, "RPBE": -0.48, "ωB97M-V on a cluster": -0.77}], "agreement": {"margin": 0.03, "all methods but RPBE and ωB97M-V on a cluster and CCSD(T) on a cluster": {"on_each_member's_sign": {"agree": 3, "disagree": 0}, "on_each_pair's_order": {"agree": 2, "disagree": 0, "too_close_to_tell": 1}}, "all methods": {"on_each_member's_sign": {"agree": 3, "disagree": 0}, "on_each_pair's_order": {"agree": 2, "disagree": 0, "too_close_to_tell": 1}}, "HSE06-D3(BJ) against r²SCAN+rVV10": {"on_each_member's_sign": {"agree": 3, "disagree": 0}, "on_each_pair's_order": {"agree": 3, "disagree": 0}, "mean_difference": 0.07, "mean_absolute_difference_as_percent_of_the_mean_size": 10.8, "mean_absolute_difference_in_changes_between_members_as_percent_of_their_mean_size": 63.9}, "rev-vdW-DF2 against r²SCAN+rVV10": {"on_each_member's_sign": {"agree": 3, "disagree": 0}, "on_each_pair's_order": {"agree": 2, "disagree": 0, "too_close_to_tell": 1}, "mean_difference": 0.0367, "mean_absolute_difference_as_percent_of_the_mean_size": 4.9, "mean_absolute_difference_in_changes_between_members_as_percent_of_their_mean_size": 22.2}, "RPBE against r²SCAN+rVV10": {"on_each_member's_sign": {"agree": 3, "disagree": 0}, "on_each_pair's_order": {"agree": 3, "disagree": 0}, "mean_difference": 0.49, "mean_absolute_difference_as_percent_of_the_mean_size": 54.9, "mean_absolute_difference_in_changes_between_members_as_percent_of_their_mean_size": 80.6}, "ωB97M-V on a cluster against r²SCAN+rVV10": {"on_each_member's_sign": {"agree": 3, "disagree": 0}, "on_each_pair's_order": {"agree": 3, "disagree": 0}, "mean_difference": 0.133, "mean_absolute_difference_as_percent_of_the_mean_size": 14.9, "mean_absolute_difference_in_changes_between_members_as_percent_of_their_mean_size": 58.3}}}, {"quantity": "the reaction energy, in eV", "methods_and_checks": ["Plane-wave PAW DFT on slabs in VASP 6.6.1, with no zero-point terms. A learned potential proposed the structures, r²SCAN+rVV10 converged them, and any other method is a single point on those. Where 17 saddles from the same search were set against experiments, mostly for small molecules on silicon and metals, r²SCAN+rVV10's energy from the gas was off by 0.38 eV on average (70% of their mean size), and too low in 16. Against seven measured activation energies of eliminations from silanes, halodisilanes and germanes in the gas, r²SCAN+rVV10 with zero-point terms was off by 0.18 eV on average (8%), and missed our mark on the changes between like reactions (0.28 eV off, or about 100% of their mean size). On those molecules ωB97M-V (7%) and CCSD(T) (5%) met our marks. The highest step of one atom's removal didn't predict the measured activation energies of eight whole etches of Si and SiO₂, and missed our mark. Three of those, all by halogens or their atoms, had a stage for which no path to a stable product was found, and the other five were off by 0.8 eV on average (about 80%). These checks, and any counts of repeated searches, are from calculations in our DFT code, another code. The quickest 26 of 28 steps that were searched afresh in both codes had the same sort of outcome, though in one a search found only a part of the path. Their r²SCAN+rVV10 barriers and other energies differed by a mean 0.018 eV (under 2%), and by at most 0.05 eV but for two reaction energies (0.13 and 0.28 eV), whose searches probably found different products. The other 2 weren't compared. RPBE has no dispersion term, so can put a state that dispersion binds, as it does a large adsorbed molecule, far too high. The methods' agreement is therefore also counted without it. A value “on a cluster” is a hybrid's on the slab, corrected to the named method on a cluster that is cut from it, and so isn't independent of that hybrid's."], "members": [{"member": "Cl₂", "note": "Its own record lists a doubt. It's to the lowest product found, which is at another bond or site than the path. The path's own is +2.95 eV in r²SCAN+rVV10.", "r²SCAN+rVV10": 2.44, "HSE06-D3(BJ)": 2.45, "rev-vdW-DF2": 2.36, "RPBE": 3.62}, {"member": "HCl", "note": "Its own record lists a doubt. In its adsorbed complex a proton is shared or has passed to a base. It's to the lowest product found, which is at another bond or site than the path. The path's own is +1.91 eV in r²SCAN+rVV10. ", "r²SCAN+rVV10": 0.64, "HSE06-D3(BJ)": 0.71, "rev-vdW-DF2": 0.67, "RPBE": 1.07}, {"member": "HF", "note": "Its own record lists a doubt. It's to the lowest product found, which is at another bond or site than the path. The path's own is +0.10 eV in r²SCAN+rVV10. ", "r²SCAN+rVV10": -0.31, "HSE06-D3(BJ)": -0.06, "rev-vdW-DF2": -0.15, "RPBE": 0.07}], "agreement": {"margin": 0.03, "all methods but RPBE": {"on_each_member's_sign": {"agree": 3, "disagree": 0}, "on_each_pair's_order": {"agree": 3, "disagree": 0}}, "all methods": {"on_each_member's_sign": {"agree": 2, "disagree": 1}, "on_each_pair's_order": {"agree": 3, "disagree": 0}}, "HSE06-D3(BJ) against r²SCAN+rVV10": {"on_each_member's_sign": {"agree": 3, "disagree": 0}, "on_each_pair's_order": {"agree": 3, "disagree": 0}, "mean_difference": 0.11, "mean_absolute_difference_as_percent_of_the_mean_size": 9.7, "mean_absolute_difference_in_changes_between_members_as_percent_of_their_mean_size": 8.7}, "rev-vdW-DF2 against r²SCAN+rVV10": {"on_each_member's_sign": {"agree": 3, "disagree": 0}, "on_each_pair's_order": {"agree": 3, "disagree": 0}, "mean_difference": 0.0367, "mean_absolute_difference_as_percent_of_the_mean_size": 8.0, "mean_absolute_difference_in_changes_between_members_as_percent_of_their_mean_size": 8.7}, "RPBE against r²SCAN+rVV10": {"on_each_member's_sign": {"agree": 2, "disagree": 1}, "on_each_pair's_order": {"agree": 3, "disagree": 0}, "mean_difference": 0.663, "mean_absolute_difference_as_percent_of_the_mean_size": 58.7, "mean_absolute_difference_in_changes_between_members_as_percent_of_their_mean_size": 29.1}}}]}